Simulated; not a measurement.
{"formula": "Eu3InO", "space_group": "Pm-3m", "property": "dilute substitutional solute", "of": {"solute": "Cu"}, "method": {"name": "r²SCAN+rVV10 supercell, relaxed in a fixed cell and corrected for its strain", "program": "dft", "known_error": "In pure non-magnetic metals, plain r²SCAN missed 22 measured heats of solution by 0.13 eV on average and up to 0.5, 32 changes of volume by 0.6 Å³ and up to 3.8, with transition metals' the worst, and 18 bindings with a vacancy by 0.07 eV and up to 0.2, and all three heats at saturation were 0.3 to 0.7 eV too high; no compound was checked; no magnet was checked in this functional."}, "notes": ["One atom of Cu took the place of one of In or Eu or O in a ferromagnetic supercell of 50 atoms that repeats every 11.2 Å, and the atoms were relaxed in the fixed cell. Each of three unlike sites was calculated.", "The remaining notes are on the crystal's structure and ground state.", "r²SCAN puts Eu's filled 4f levels too high, which narrows the gap of a compound of divalent Eu or closes it, and its volume can be 5% too small. It also binds trivalent Eu too weakly, by about 0.6 eV for each Eu atom beyond its usual error, in our test against measurement."], "caution": "Some of these results are doubtful; see the notes after them.", "structure": {"cell": {"a": 4.996}, "sites": [["Eu", "3c", 0, 0.5, 0.5], ["In", "1a", 0, 0, 0], ["O", "1b", 0.5, 0.5, 0.5]], "relaxed_in": "r²SCAN+rVV10", "starting_structure": "a calculated one from the Materials Project"}, "values": {"replaces": "In", "heat_of_solution_from_its_element_eV": 0.15, "chemical_potential_of_the_replaced_atom_for_that_heat_from_its_element_eV": -1.59, "heat_of_solution_at_saturation_eV": 0.4, "change_of_volume_Å3_per_solute_atom": -6.6, "solute_moment_μB": 0.2}, "ground_state": {"method": "r²SCAN+rVV10", "program": "dft", "energy_above_hull_meV_per_atom": 0, "magnetic_order": "ferromagnetic", "kind_of_order_is_decided_in_this_method": false}, "notes_on_the_results": {"notes": ["Its heat of solution on In is 0.15 eV, counted from fcc Cu (space group Fm-3m). That is for the growth of the host that favours the solute most, with a chemical potential, counted from the element at 0 K, of −1.59 eV for In, in equilibrium with elemental Eu and solid EuO from the Materials Project. The heat would be 1.63 eV on Eu and 1.75 eV on O, in the growth that favours each. So those differences needn't be site preferences. The Cu prefers the site of In to that of O by 1.68 eV where the host is grown poorest in In, the site of In to that of Eu by 0.76 eV where it is poorest in Eu, and the site of In to that of O by 1.51 eV where it is poorest in O. At saturation the heat on In is 0.40 eV, with chemical potentials, counted from the elements at 0 K, of −0.19 eV for Cu and −1.54 eV for In, in equilibrium with solid EuO from the Materials Project and solid Eu₂Cu from the Materials Project. The higher the heat at saturation, the less dissolves.", "With the Cu on In, relaxing moves the nearest atoms: 12 Eu by 0.03 Å inwards. The Cu stays on the site, and as nearest neighbours has 12 Eu at 3.50 Å. By the cell's stress and the host's bulk modulus, each atom of Cu would shrink the crystal by 6.6 Å³, or 26% of a mean atom's volume. The Cu has a moment of 0.25 μB, along the host's. It changes the crystal's net moment by +1.45 μB.", "On Eu the Cu would change the volume by −2.7 Å³, ends 1.67 Å off the site, has next to no moment, and has 2 In at 2.69 Å, 2 Eu at 2.80 Å and 2 O at 3.21 Å. On O it would change the volume by +36.2 Å³, has next to no moment, and has 6 Eu at 2.71 Å.", "No site between the atoms was calculated. Each cell was relaxed again after the Cu had been pushed 0.3 Å off its place, so that no symmetry could hold it. That lowered the cell's energy by 0.22 eV for the lone Cu on Eu, and the results above are for that form. A lower form may still have been missed. Zero-point motion and the entropy of vibrations are left out.", "The remaining notes are on the crystal's structure and ground state.", "The magnetic order is undecided, since the lowest states are too close to rank with confidence.", "r²SCAN+rVV10 can choose the wrong magnetic order in a metal."]}, "run_times": {"this_property": ["Choice of a supercell: 2 s on 16 vCPUs (AMD EPYC).", "r²SCAN+rVV10 single point, 3 runs (5 atoms, 1,440 k-points, spin-polarised): 1.7 to 2.3 min each on 4 vCPUs (Intel Xeon), summing to 6.3 min.", "r²SCAN+rVV10 single point, 11 runs (50 atoms, spin-polarised): from 1.7 min (18 k-points) to 21 min (144 k-points) on 16 vCPUs (Intel Xeon), summing to 81 min.", "r²SCAN+rVV10 single point (50 atoms, 144 k-points, spin-polarised): 24 min on 32 vCPUs (Intel Xeon).", "r²SCAN+rVV10 relaxation in a fixed cell, 10 runs (50 atoms, 18 k-points, spin-polarised): from 2.4 min (4 steps) to 11 min (8 steps) on 16 vCPUs (Intel Xeon), summing to 53 min.", "Together these used 49 vCPU-hours.", "Its runs, timed or not, include those on the perfect crystal, but not any shared ones behind its elements' energies and its competing phases."]}}